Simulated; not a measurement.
{"formula": "Al(OH)2Cl·2H2O", "space_group": "C2/c", "property": "Seebeck coefficient against doping and temperature", "of": {"carriers": "electrons"}, "method": {"name": "Boltzmann equation at a constant relaxation time, on r²SCAN's bands with spin–orbit coupling and without rVV10", "program": "The DFT code and BoltzTraP2 26.3.1", "known_error": "In our only tests with gaps over 1 eV in r²SCAN, on three oxides and TiCoSb, whose gaps reach 2.2 eV, it fell short of all 14 measured coefficients, typically by a third."}, "notes": ["BoltzTraP2 interpolated the bands from 132 k-points that symmetry leaves distinct, and misses further points near the edges by about 1 meV.", "Each mass is that of one parabolic band with as many electrons and the same conductivity or Seebeck coefficient.", "The values without an axis are for grains of all orientations side by side. In so low a symmetry the axes are the conductivity's principal ones, which are found anew at each doping and temperature.", "While one sign of carrier conducts, the coefficient depends on how the relaxation time changes with energy, and not on its length. The second set of values has scattering in proportion to the density of states, which in doped crystals missed measurements by more, nearly always falling short, and sometimes had the wrong sign.", "The highest power factor is sought among the dopings of 10¹⁷ to 10²¹ per cm³ that give the coefficient the carriers' own sign, and leave the Fermi level within 0.5 eV of the gap.", "Doping only moves the Fermi level in the static crystal's bands, which is crude at 10²¹ per cm³. Phonon drag and polarons are left out, and whether the crystal can be so doped or so heated isn't calculated.", "The remaining notes are on the crystal's structure and ground state.", "The gap in r²SCAN+rVV10 is typically 20 to 30% too narrow, by our tests."], "caution": "Some of these results are doubtful; see the notes after them.", "values": {"net_doping_per_cm3": [1e+18, 1e+19, 1e+20, 1e+21], "seebeck_coefficient_microvolt_per_K": {"300 K": [-401, -210, -67, null], "600 K": [-491, -296, -122, null], "900 K": [-545, -348, -164, null]}, "seebeck_coefficient_with_scattering_by_density_of_states_microvolt_per_K": {"300 K": [-352, -168, -43, null], "600 K": [-442, -249, -86, null], "900 K": [-495, -299, -122, null]}, "seebeck_coefficient_by_axis_microvolt_per_K": {"best conducting": {"300 K": [-401, -210, -67, null], "600 K": [-491, -296, -123, null], "900 K": [-545, -348, -165, null]}, "second": {"300 K": [-401, -210, -67, null], "600 K": [-491, -296, -122, null], "900 K": [-544, -348, -164, null]}, "third": {"300 K": [-401, -210, -67, null], "600 K": [-491, -296, -122, null], "900 K": [-545, -348, -164, null]}}, "conductivity_over_relaxation_time_1e18_per_ohm_m_s": {"300 K": [0.057, 0.57, 5.4, null], "600 K": [0.055, 0.55, 5.4, null], "900 K": [0.054, 0.54, 5.3, null]}, "conductivity_over_relaxation_time_by_axis_1e18_per_ohm_m_s": {"best conducting": {"300 K": [0.059, 0.59, 5.7, null], "600 K": [0.058, 0.58, 5.6, null], "900 K": [0.057, 0.56, 5.5, null]}, "second": {"300 K": [0.056, 0.56, 5.4, null], "600 K": [0.055, 0.55, 5.3, null], "900 K": [0.054, 0.53, 5.2, null]}, "third": {"300 K": [0.055, 0.55, 5.2, null], "600 K": [0.053, 0.53, 5.2, null], "900 K": [0.052, 0.52, 5.1, null]}}, "fermi_level_above_the_conduction_band_bottom_eV": {"300 K": [-0.05, 0.01, 0.15, null], "600 K": [-0.17, -0.04, 0.14, null], "900 K": [-0.3, -0.11, 0.11, null]}, "conductivity_mass_in_electron_masses": {"300 K": [0.5, 0.5, 0.52, null], "600 K": [0.51, 0.51, 0.53, null], "900 K": [0.52, 0.52, 0.54, null]}, "seebeck_mass_in_electron_masses": {"300 K": [0.49, 0.49, 0.5, null], "600 K": [0.49, 0.49, 0.5, null], "900 K": [0.5, 0.5, 0.5, null]}, "highest_power_factor_over_relaxation_time_1e10_W_per_m_K2_s": {"300 K": 2.9, "600 K": 8.1, "900 K": 15}, "doping_at_that_power_factor_per_cm3": {"300 K": 3e+19, "600 K": 9e+19, "900 K": 2e+20}, "seebeck_coefficient_at_that_power_factor_microvolt_per_K": {"300 K": -130, "600 K": -132, "900 K": -136}, "gap_of_these_bands_eV": 5.92}, "structure": {"cell": {"a": 8.731, "b": 13.146, "c": 5.123, "beta": 124.44}, "sites": [["Al", "4e", 0, 0.0506, 0.25], ["O", "8f", 0.1399, 0.0399, 0.6851], ["O", "8f", 0.1503, 0.1642, 0.2705], ["H", "8f", 0.0906, 0.2166, 0.1055], ["H", "8f", 0.2492, 0.0769, 0.8429], ["H", "8f", 0.268, 0.1502, 0.2961], ["Cl", "4e", 0, 0.6648, 0.25]], "relaxed_in": "r²SCAN+rVV10", "starting_structure": "a measured one from the Crystallography Open Database"}, "ground_state": {"method": "r²SCAN+rVV10", "program": "dft", "energy_above_hull_meV_per_atom": 8, "magnetic_order": "none"}, "notes_on_the_results": {"notes": ["The bands have a gap of 5.92 eV, against a gap of 5.92 eV without spin–orbit coupling. Without spin–orbit coupling the ground state has a narrower gap, of 5.79 eV, but these bands' own was kept.", "Within 0.3 eV of their bottom, the conduction bands have minima at Γ (one valley).", "A null Seebeck coefficient at one doping is where the Fermi level would lie over 0.5 eV beyond the gap, which wasn't calculated."]}, "run_times": {"this_property": ["r²SCAN single point (24 atoms, 45 k-points): 9 s on 4 vCPUs (AMD EPYC).", "r²SCAN single point (24 atoms, 160 k-points): 7 s on 16 vCPUs (AMD EPYC).", "r²SCAN single point with band energies (24 atoms, 45 k-points, bands at 97 k-points): 8 s on 16 vCPUs (AMD EPYC).", "r²SCAN single point with band energies (24 atoms, 45 k-points, bands at 12 k-points): 11 s on 4 vCPUs (AMD EPYC).", "r²SCAN+SOC single point with band energies, 3 runs (24 atoms, 45 k-points): from 10 s (bands at 52 k-points) to 24 s (bands at 80 k-points) on 16 vCPUs (AMD EPYC), summing to 47 s.", "BoltzTraP2, band interpolation and Boltzmann transport (24 atoms, 13 bands, 132 irreducible k-points): 6 s on 4 vCPUs (AMD EPYC).", "BoltzTraP2, band interpolation and search for valleys (24 atoms, 13 bands, 132 irreducible k-points): 4 s on 4 vCPUs (AMD EPYC).", "Together these used 19 vCPU-minutes."]}}